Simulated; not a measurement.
{"formula": "LiInTeSe", "space_group": "Cc", "property": "spin–orbit splittings at the band edges", "method": {"name": "r²SCAN with spin–orbit coupling", "program": "dft", "known_error": "In our tests on 11 semiconductors with no atom heavier than tellurium, r²SCAN's split-off energies were typically 5% under the measured ones (in Carrier and Wei, arXiv:cond-mat/0403409), while its gaps are usually too narrow, and its spin splittings have had only one test against measurement (Sakano et al., arXiv:1205.3005)."}, "notes": ["The bands, and so the gap, were made self-consistent with spin–orbit coupling, with no atom moved.", "Coordinates of k are in the reciprocal axes of the conventional cell.", "The remaining notes are on the crystal's structure and ground state.", "The gap in r²SCAN+rVV10 is typically 20 to 30% too narrow, by our tests.", "With spin–orbit coupling a gap in r²SCAN+rVV10 is usually too narrow, so it needn't be nearer the real one than the gap without."], "caution": "Some of these results are doubtful; see the notes after them.", "values": {"r²SCAN_gap_without_the_coupling_eV": 1.88, "r²SCAN_gap_with_the_coupling_eV": 1.75, "valence_top_at": "near k = (0, 0, 0.01)", "conduction_bottom_at": "near k = (0, 0, 0.01)", "valence_spin_splitting_meV": 8, "valence_spin_splitting_coefficient_α_eV_Å": 0.21, "conduction_spin_splitting_meV": 8, "conduction_spin_splitting_coefficient_α_eV_Å": 0.36}, "structure": {"cell": {"a": 8.766, "b": 8.769, "c": 7.408, "beta": 125.15}, "sites": [["Li", "4a", 0, 0.145, 0], ["In", "4a", 0.0274, 0.3822, 0.5004], ["Te", "4a", 0.1392, 0.117, 0.7511], ["Se", "4a", 0.1472, 0.3748, 0.2497]], "relaxed_in": "r²SCAN+rVV10", "starting_structure": "a calculated one from the Open Quantum Materials Database"}, "ground_state": {"method": "r²SCAN+rVV10", "program": "dft", "energy_above_hull_meV_per_atom": 7, "magnetic_order": "none"}, "notes_on_the_results": {"notes": ["Without the coupling, the valence edge at Γ has three levels within 343 meV. With it, the second pair of levels there lies 227 meV lower than the first, and the third 783 meV lower. The closest fit to one threefold level has a split-off energy of 626 meV. That doesn't count as a value, since levels so far apart may be unrelated, and fit by chance.", "Without the coupling, the conduction edge isn't a threefold level that lies clear of the other bands, so it gets no split-off energy.", "Spins at the valence edge: the band's two branches lie 7.7 meV apart. The edge lies 0.029 Å⁻¹ from Γ, where time reversal makes them meet, and 1.1 meV higher than the band there. Near Γ they part by 2αk, with a linear coefficient α of 0.21 eV Å roughly along [1 0 2], 0.15 along [0 1 0], and next to nothing at right angles to both. The edge's offset is partly in a direction with less splitting, and parts the levels only as 0.019 Å⁻¹ would at the largest α. The spins circle round the point at right angles to k, in Rashba's pattern. Their component along any one axis makes up at most 70% of their squared length, with each direction of k weighted by its splitting squared. But the spin–orbit field that splits the branches keeps less to one axis than the spins do, since they follow it more fully along some axes than along others. The field's share, which is the largest α² over the sum of α² along α's three principal axes, is 66%, and counts as the overall share. Rashba's pattern makes up 95% of the spins' squared length, with the same weights.", "Spins at the conduction edge: the band's two branches lie 7.6 meV apart. The edge lies 0.011 Å⁻¹ from Γ, where time reversal makes them meet, and 2.0 meV lower than the band there. Near Γ they part by 2αk, with a linear coefficient α of 0.36 eV Å roughly along [1 0 3], 0.29 along [0 1 0], and next to nothing at right angles to both. The spins circle round the point at right angles to k, in Rashba's pattern. Their component along any one axis makes up at most 59% of their squared length, with each direction of k weighted by its splitting squared. Rashba's pattern makes up 95% of the spins' squared length, with the same weights."]}, "run_times": {"this_property": ["r²SCAN single point, 2 runs (8 atoms): 9 s (36 k-points) and 25 s (180 k-points) on 4 vCPUs (Intel Xeon).", "r²SCAN single point with band energies, 2 runs (8 atoms, 36 k-points): 19 s (bands at 5 k-points) and 60 s (bands at 106 k-points) on 4 vCPUs (Intel Xeon).", "r²SCAN+SOC single point with band energies (8 atoms, 36 k-points, with a search for the band edges over many further k-points): 40 s on 16 vCPUs (Intel Xeon).", "Together these used 18 vCPU-minutes."]}}